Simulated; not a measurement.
{"step": "AlF3* → AlF2* + F*", "face": "NiAl(100)", "about": "Part of a network of reactions for the thermal atomic layer deposition of NiAl on itself. The slab was cut from the crystal at rev-vdW-DF2's lattice (a = 2.881 Å), and is 8.6 Å thick, with its lowest 57% of atoms held and Al outermost. In rev-vdW-DF2 its surface energy is 26% above that of the lowest face that was tried, (110), at chemical potentials midway between those of the film's equilibria with its two neighbouring solids. In rev-vdW-DF2's tests of this slab with Cl, CO and an adatom, a finer k-mesh than the energies' moved an energy of adsorption by up to 0.02 eV (1.4%), a wider cell (where the site was the same) by 0.007 eV (0.4%), and more held layers by 0.03 eV (1.9%), where the percentages are of those energies' mean size.", "method": "Plane-wave PAW DFT in our DFT code. rev-vdW-DF2 made the structures and vibrations, from starts that learned potentials proposed, and r²SCAN+rVV10, optB88-vdW and RPBE are single points on those structures. optB88-vdW is close kin to rev-vdW-DF2, so their agreement shows little, and RPBE has no dispersion, so it binds large fragments too weakly. A star marks what is adsorbed. Each fragment is alone in its cell on a clean face, where a film that grows is crowded and rough. Energies are electronic, with no zero-point energy unless they say so. The slab is Al48Ni36, with its lowest 48 atoms held, in a cell of 1.00 nm² by 25 Å, with a dipole correction. Its k-mesh is 2×2 shifted for structures and 3×3 shifted for energies, which are extrapolated from a Gaussian smearing of 0.2 eV. Each energy had a search for lower electronic states. rev-vdW-DF2's also tested for a magnet, and the other methods have spin only where it found one. Wavenumbers are with the slab held still, so by the reduced mass the stretch of a bond to one of its atoms is too low, by up to about half where that atom is much the lighter. Reactants and products are each at their lowest found, and apart, from runs that aren't among those timed here. Free molecules and solids were relaxed in rev-vdW-DF2 too, in cells and meshes of their own, and each method has one cutoff for them and the slab. Atoms count as bonded within 1.22 times the sum of their covalent radii plus 0.1 Å, and hollows of different stacking aren't told apart.", "search": "The learned potential PET-MAD began 18 scans and 40 guesses with the bonds half made, and refined the lowest, which it also tried at 24 other places. Another learned potential climbed from 32 copies of the lowest tops. DFT tried 3 of the lowest paths, and a lower one may exist. Moves between sites and conformers are taken to be faster than the step. One calculator jumped between all these structures, which is the likely cause of any warning on its trajectory's energy.", "known_errors": ["Against 15 barriers of small molecules on Ru, Rh, Ir and NiAl, derived from measurements (three are those of functionals that match molecular beams, one of them RPBE), the mean absolute error was 0.41 eV (46% of the mean size) in rev-vdW-DF2, 0.50 (55%) in r²SCAN+rVV10, 0.35 (39%) in optB88-vdW and 0.16 (18%) in RPBE. On average rev-vdW-DF2 put the 7 from the gas 0.56 eV (77%) too low, the 5 splittings on the surface 0.29 eV (31%) too low and the 3 recombinations 0.28 eV (22%) too high. In rev-vdW-DF2, 29 differences between them of over 0.2 eV (0.87 on average) were 58% off, and 86% had the right sign. So rev-vdW-DF2 missed our pass mark (0.2 eV and 25%, with differences under 50% off and 85% right in sign). RPBE met it. Trends between faces are barely tested. No measured case had a halogen, a precursor or a large ligand, or was on Mo or a silicide.", "In all 26 whole reactions that were checked against tabulated enthalpies (of metal halides, carbonyls and RuO₄), all four methods put the way from the gaseous precursor to the film too far uphill, by a mean 1.6 to 1.9 eV a molecule (47% to 57% of the mean size). Their spread doesn't show this error, and how it's shared among the steps is unknown.", "A random 162 steps were searched again on PET-MAD alone, about three times as hard and from another seed. In rev-vdW-DF2 its top was over 0.1 eV lower (about 14% of a typical barrier) in 24, and that much higher in 11. Only 10 of the lower ones were converged saddles that lead to the products, and those were at most 0.5 eV lower.", "As a test of the program alone, VASP made r²SCAN+rVV10 single points on the same structures for 1099 steps of smaller fragments without spin. Its barriers differed from our DFT code's by a mean 0.004 eV (0.6% of their mean size), and by at most 0.03."], "outcome": "The top is a saddle that was converged on DFT's forces, with a negative curvature along its mode. DFT relaxations from its two sides gave the structures before and after it. Those could stop at 0.05 eV/Å, so either may be a shelf and no true minimum.", "top_above_the_reactants_eV": {"rev-vdW-DF2": 0.46, "r²SCAN+rVV10": 0.59, "optB88-vdW": 0.44, "RPBE": 0.4, "range": "0.19 eV, 40% of their mean size (0.15 eV without RPBE)"}, "top_above_the_free_molecule_eV": {"rev-vdW-DF2": -2.26, "r²SCAN+rVV10": -2.52, "optB88-vdW": -2.35, "RPBE": -1.69, "range": "0.83 eV, 38% of their mean size (0.26 eV without RPBE)", "signs": "agree"}, "reaction_energy_eV": {"rev-vdW-DF2": 0.14, "r²SCAN+rVV10": 0.23, "optB88-vdW": 0.13, "RPBE": -0.01, "range": "0.24 eV, 188% of their mean size (0.10 eV without RPBE)", "signs": "too near zero to tell"}, "rates": {"about": "By transition-state theory, at kT/h over the highest in free energy of the top and the two sides, with no tunnelling, diffusion or count of equivalent paths. Where two fragments meet, a constant is per site, and is to be multiplied by both coverages. The adsorbate's atoms vibrate harmonically on a rigid slab, with imaginary modes and those under 50 cm⁻¹ raised to that, which understates the entropy of what is loosely bound.", "°C": [200, 300, 400], "forward": {"rev-vdW-DF2_zero_point_change_to_the_top_eV": -0.02, "rev-vdW-DF2_prefactor_over_the_top_at_300_°C_per_s": "9.1e+12", "log10_rate_constant_per_s": {"rev-vdW-DF2": [8.2, 9.0, 9.7], "r²SCAN+rVV10": [6.8, 7.9, 8.7], "optB88-vdW": [8.4, 9.3, 9.8], "RPBE": [8.9, 9.6, 10.2], "range": [2.1, 1.7, 1.5], "range_without_RPBE": [1.6, 1.4, 1.1]}}, "backward": {"rev-vdW-DF2_zero_point_change_to_the_top_eV": 0.0, "rev-vdW-DF2_prefactor_over_the_top_at_300_°C_per_s": "1.6e+12", "log10_rate_constant_per_s": {"rev-vdW-DF2": [8.7, 9.3, 9.8], "r²SCAN+rVV10": [8.3, 9.0, 9.4], "optB88-vdW": [8.9, 9.5, 9.9], "RPBE": [7.9, 8.6, 9.1], "range": [1.0, 0.9, 0.8], "range_without_RPBE": [0.6, 0.5, 0.5]}}, "from_the_gas": {"about": "Of an ideal gas that is trapped at every collision, and then either leaves or takes this step, on 15 sites a nm².", "collisions_per_site_and_s_at_10_Pa": [8800.0, 8000.0, 7400.0], "log10_chance_per_collision": {"rev-vdW-DF2": [0.0, 0.0, 0.0], "r²SCAN+rVV10": [0.0, 0.0, 0.0], "optB88-vdW": [0.0, 0.0, 0.0], "RPBE": [0.0, 0.0, 0.0], "range": [0.0, 0.0, 0.0], "range_without_RPBE": [0.0, 0.0, 0.0]}}}, "in_rev-vdW-DF2": {"apart": {"AlF3*": "Al to 4 Al; F to 1 Al (×2)", "AlF2*": "Al to 4 Al; F to 1 Al", "F*": "F to 1 Al"}, "along_the_path": {"before": {"eV_against_the_top_on_the_structures_mesh": -0.47, "parting_Al1–F4_Å": 1.87, "bonded": "Al to 4 Al; F to 1 Al (×2)"}, "top": {"eV_against_the_top_on_the_structures_mesh": 0.0, "parting_Al1–F4_Å": 3.36, "bonded": "Al to 2 Al; F to 1 Al (×2)"}, "after": {"eV_against_the_top_on_the_structures_mesh": -0.21, "parting_Al1–F4_Å": 4.52, "bonded": "Al to 4 Al; F to 1 Al (×2)"}}, "at_the_top": {"bonds_to_the_slab_Å": {"Al1–Al(s)": [2.52, 3.05], "F2–Al(s)": [1.86], "F4–Al(s)": [1.7]}, "own_bonds_Å": {"Al1–F2": 1.82, "Al1–F3": 1.66}, "bader_charge_e": -1.67, "bader_charges_e": {"Al1": 1.07, "F2": -0.96, "F3": -0.87, "F4": -0.91}, "work_function_eV": {"clean": 4.22, "with_it": 4.96}, "largest_move_of_a_slab_atom_Å": 0.12, "wavenumbers_cm-1": "31i 84 92 103 113 152 176 212 376 473 546 828", "structure_Å": "Al1 0.00 0.00 2.34; F2 -1.49 0.93 1.85; F3 -0.01 -0.09 3.99; F4 0.11 3.31 1.81; Al(s) 0.89 -0.49 0.03; Al(s) -1.62 1.11 0.00; Al(s) 0.04 3.50 0.11"}}, "notes": ["No barrier was sought between the gas and its adsorbed state."], "run_times": ["a search for a fragment's poses with the learned potential PET-MAD (88 atoms): 611 s on 16 vCPUs (Intel Xeon).", "a search for a step's saddles with the learned potential PET-MAD (88 atoms): 890 s on 16 vCPUs (Intel Xeon).", "rev-vdW-DF2 search for a saddle and its ends in our DFT code, with the learned potential PET-MAD choosing the steps (88 atoms): 1,671 s on 16 vCPUs (Intel Xeon).", "rev-vdW-DF2 relaxation of a slab in our DFT code (84 atoms): 53 s on 16 vCPUs (Intel Xeon).", "rev-vdW-DF2 single point on a slab in our DFT code, with a search for lower electronic states, 3 runs (84 to 88 atoms): 25 to 516 s each on 16 vCPUs (AMD EPYC, Intel Xeon).", "r²SCAN+rVV10 single point on a slab in our DFT code, with a search for lower electronic states, 2 runs (84 to 88 atoms): 172 to 214 s each on 16 vCPUs (Intel Xeon).", "optB88-vdW single point on a slab in our DFT code, with a search for lower electronic states, 2 runs (84 to 88 atoms): 37 to 93 s each on 16 vCPUs (AMD EPYC, Intel Xeon).", "RPBE single point on a slab in our DFT code, with a search for lower electronic states, 2 runs (84 to 88 atoms): 44 to 58 s each on 16 vCPUs (AMD EPYC, Intel Xeon).", "searches for saddles and their ends with a learned potential, and not DFT (88 atoms): 19 s on one shared H100.", "rev-vdW-DF2 force constants of an adsorbate by finite differences in our DFT code (88 atoms): 446 s on 16 vCPUs (Intel Xeon)."]}